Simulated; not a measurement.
{"material": "amorphous Sb₃₂As₂₅Te₄₃", "family": "selector and phase-change alloys", "design": {"base": "Te", "second": "Sb", "second_percent": 32, "third": "As", "third_percent": 25, "fourth": null, "fourth_percent": 0}, "nominal_atomic_percent": {"As": 25.0, "Sb": 32.0, "Te": 43.0}, "method": "One cell of this glass, which learned potentials quenched from the melt and DFT then relaxed. One cell's values scatter about the glass's. The melts were cooled under a load, which was chosen to bring six trial glasses near their measured densities. So fast a quench leaves more disorder than a real glass has, and the composition may really crystallise or unmix. VASP then calculated the cells in r²SCAN+rVV10 at one k-point, without spin. A cell counts as relaxed if no force is over 0.15 eV/Å. A learned potential proposes how the ions follow a strain or a field, and directions in which it slides are pinned. That can leave one cell's modulus a fifth too high. The moduli are Voigt's averages, an upper bound. Neighbours are counted within 0.4 Å of the sum of their covalent radii but not across four-membered rings, and their means are over the atoms. The mean bond length averages each kind of bond's median. The formation energy is from the elements' crystals and molecules, whose runs had their own cutoff and k-meshes, with no correction. The electrons' responses are plain r²SCAN's. The spectrum is of independent electrons on a finer mesh, with the empty bands raised by HSE06's shift. Tauc's line is fitted where α is 100,000 to 400,000 per cm. The index is at 1550 nm, from that spectrum alone. The index leaves out the defects' absorption, below the Tauc gap or under 0.25 eV in r²SCAN. A nearly gapless cell's index can be a fifth from the others'.", "check_against_measurements": {"summary": "Against measurements on chalcogenide films and glasses, this method's mean error, and its root-mean-square error in a change, were: density 3% low and 4% (32 cases, and 1 with no value); Young's modulus 14% low and 20% (32 cases); index 7% high and 11% (18 cases); dielectric constant κ 4% high and 24% (8 cases, and 2 with no value); Tauc gap 22% low and 29% (27 cases). Over amorphous materials of all sorts, they were 1% high and 2% for 50 bond lengths, and 1% high and 13% for 53 coordination numbers. Between like materials the Tauc gap did no better than predicting no change. There were too few cases to judge dielectric constant κ. No formation energy or thermal conductivity was compared.", "properties": {"density": {"bar": "met", "least_change_taken_as_resolved": "10%"}, "Young's modulus": {"bar": "missed, with an error in a change of 20%, against a bar of 13% and 44% for predicting no change", "least_change_taken_as_resolved": "22%"}, "refractive index": {"bar": "missed, with an error in a change of 11%, against a bar of 3.5% and 22% for predicting no change", "least_change_taken_as_resolved": "13%"}, "mean bond length": {"bar": "missed, with an error in a change of 2.7% among films, against a bar of 2% and 22% for predicting no change", "least_change_taken_as_resolved": "4%"}, "mean coordination number": {"bar": "missed, with an error in a change of 13% (15% among films), against a bar of 10% and 69% for predicting no change", "least_change_taken_as_resolved": "17%"}}, "failed": {"Tauc gap, between like materials": "an error in a change of 29%, against a bar of 9% and 24% for predicting no change"}}, "doubts": ["Its gap in r²SCAN is under 0.25 eV on the spectrum's finer mesh, and defect levels often inflate such a cell's ε∞, which here is 23.2."], "atoms_in_the_cell": {"As": 25, "Sb": 33, "Te": 44}, "density_g_per_cm3": 5.8, "youngs_modulus_gpa": 26.194, "mean_coordination": 2.765, "mean_bond_length_angstrom": 2.785, "formation_energy_ev_per_atom": 0.049, "static_dielectric_constant": 46.231, "refractive_index": 5.282, "tauc_gap_ev": 0.612, "bulk_modulus_gpa": 18.505, "shear_modulus_gpa": 10.361, "electronic_dielectric_constant": 23.236, "hse06_gap_between_levels_at_gamma_ev": 0.549, "failures": [], "structure_from_the_learned_potential": {"cubic_cell_side_angstrom": 14.742, "positions_angstrom": {"As": [[9.951, 2.759, 7.702], [1.452, 6.239, 7.359], [0.844, 3.14, 2.62], [9.73, 14.611, 5.524], [12.922, 0.867, 13.243], [11.357, 11.672, 3.9], [8.625, 4.267, 6.127], [13.363, 11.867, 5.363], [5.944, 14.592, 11.525], [8.536, 8.41, 12.405], [12.16, 13.274, 13.462], [9.91, 6.198, 7.104], [1.81, 9.129, 9.59], [6.497, 10.459, 14.13], [8.973, 6.54, 9.354], [11.631, 4.579, 7.835], [3.242, 7.813, 8.042], [0.819, 2.867, 0.219], [0.504, 0.334, 13.99], [6.741, 1.968, 8.236], [13.589, 4.044, 14.113], [12.165, 11.194, 1.581], [4.937, 3.268, 3.872], [0.06, 7.3, 9.158], [8.404, 3.279, 9.57]], "Sb": [[4.795, 1.866, 10.139], [2.886, 9.358, 5.834], [5.883, 3.905, 1.462], [1.67, 5.696, 2.745], [11.473, 7.266, 13.733], [5.621, 12.501, 9.194], [13.06, 4.049, 5.567], [7.336, 1.443, 13.178], [12.75, 1.259, 6.36], [6.975, 8.534, 1.317], [9.096, 10.876, 13.707], [3.745, 14.06, 12.931], [7.934, 12.508, 5.923], [11.265, 13.483, 10.88], [6.456, 9.446, 11.028], [1.316, 12.182, 1.379], [5.092, 11.184, 3.469], [1.569, 13.312, 9.48], [3.342, 5.076, 5.034], [7.632, 1.544, 4.969], [4.2, 8.69, 2.204], [10.344, 6.009, 2.529], [11.812, 12.661, 7.409], [7.113, 6.642, 13.809], [2.907, 3.702, 13.467], [14.387, 4.853, 10.418], [4.9, 5.953, 9.837], [14.646, 14.217, 4.952], [11.02, 8.119, 10.143], [9.011, 8.541, 5.258], [2.954, 1.568, 3.27], [0.606, 8.285, 14.63], [7.845, 13.796, 2.101]], "Te": [[0.511, 7.836, 5.24], [13.133, 11.671, 9.733], [1.108, 10.937, 7.768], [3.052, 11.735, 11.316], [9.017, 11.731, 10.972], [7.984, 13.98, 8.485], [14.11, 14.257, 2.186], [2.901, 10.011, 14.421], [7.717, 6.222, 3.54], [2.437, 12.177, 4.024], [7.195, 8.279, 8.469], [5.513, 10.773, 6.912], [5.424, 12.437, 0.838], [10.73, 14.152, 3.147], [5.03, 7.551, 4.857], [0.16, 1.699, 8.138], [13.195, 6.076, 0.996], [1.769, 1.072, 11.708], [5.941, 4.034, 11.843], [4.273, 7.831, 11.929], [10.961, 3.478, 3.798], [13.236, 1.846, 10.428], [2.629, 4.313, 9.275], [11.93, 2.24, 0.501], [1.142, 6.002, 12.555], [8.181, 10.701, 3.402], [4.463, 1.642, 0.352], [9.512, 1.689, 11.366], [6.218, 4.495, 7.283], [14.406, 9.995, 2.259], [9.324, 5.016, 14.573], [12.743, 8.101, 7.812], [10.528, 9.072, 1.253], [3.81, 14.36, 8.024], [5.769, 14.204, 4.603], [14.64, 12.467, 13.09], [2.367, 2.353, 5.936], [11.648, 8.084, 4.454], [8.204, 1.949, 2.204], [9.86, 10.576, 7.396], [11.68, 5.536, 11.264], [3.651, 5.756, 0.626], [13.464, 9.228, 12.77], [8.991, 14.013, 14.225]]}}, "structure_relaxed_by_dft": {"cubic_cell_side_angstrom": 14.879, "positions_angstrom": {"As": [[9.899, 2.812, 7.724], [1.388, 6.04, 7.534], [0.764, 3.372, 2.548], [9.774, 0.199, 5.576], [13.266, 0.677, 13.102], [11.358, 11.892, 4.11], [8.715, 4.405, 6.163], [13.341, 11.788, 5.591], [6.042, 14.772, 11.466], [8.747, 8.444, 12.434], [12.356, 13.321, 13.653], [10.056, 6.316, 6.992], [1.785, 9.053, 9.722], [6.515, 10.726, 14.105], [9.178, 6.621, 9.254], [11.805, 4.286, 8.263], [3.151, 7.74, 8.068], [0.883, 2.95, 0.146], [0.649, 0.157, 14.013], [6.696, 2.039, 8.213], [13.781, 3.967, 14.001], [12.398, 11.404, 1.896], [4.881, 3.121, 3.841], [14.865, 7.261, 9.214], [8.335, 3.325, 9.595]], "Sb": [[4.781, 1.876, 10.115], [2.821, 9.206, 5.778], [5.989, 3.937, 1.539], [1.813, 5.839, 2.837], [11.6, 7.395, 13.863], [5.428, 12.345, 8.838], [13.264, 3.678, 5.963], [7.318, 1.6, 13.126], [12.854, 0.912, 6.698], [6.855, 8.792, 1.116], [9.185, 10.956, 13.838], [3.918, 14.201, 12.995], [8.068, 12.961, 5.805], [11.412, 13.543, 11.106], [6.721, 9.547, 11.041], [1.476, 12.617, 1.714], [5.277, 11.476, 3.494], [1.579, 13.411, 9.684], [3.408, 4.94, 5.139], [7.666, 1.814, 4.766], [4.186, 8.966, 2.35], [10.286, 5.771, 2.379], [11.7, 12.534, 7.597], [7.288, 6.654, 13.773], [2.959, 3.971, 13.619], [14.549, 5.201, 11.074], [4.83, 6.123, 9.833], [14.818, 14.113, 5.357], [10.94, 8.609, 9.908], [8.924, 8.287, 5.457], [2.755, 1.615, 3.092], [0.616, 8.396, 0.152], [8.181, 13.766, 2.035]], "Te": [[0.483, 7.509, 5.272], [13.196, 11.735, 9.872], [1.245, 10.927, 7.971], [3.182, 11.884, 11.449], [9.036, 11.951, 11.193], [7.844, 13.864, 8.457], [14.433, 14.658, 2.638], [2.898, 10.183, 14.822], [7.734, 6.169, 3.442], [2.643, 12.506, 4.282], [7.089, 8.076, 8.585], [5.612, 10.705, 6.531], [5.587, 12.722, 0.694], [10.947, 14.402, 3.31], [5.073, 7.465, 4.961], [0.086, 1.858, 8.368], [13.344, 5.936, 0.758], [1.928, 1.106, 11.834], [5.971, 4.011, 11.891], [4.465, 8.088, 11.974], [11.113, 3.506, 4.029], [12.76, 2.472, 10.073], [2.452, 4.455, 9.736], [12.111, 2.144, 0.053], [1.492, 6.653, 12.769], [8.19, 10.531, 2.93], [4.488, 1.846, 0.23], [9.537, 1.719, 11.311], [6.225, 4.55, 7.346], [14.703, 10.464, 2.623], [9.366, 4.875, 14.565], [12.923, 8.254, 7.827], [11.328, 8.99, 1.832], [3.67, 14.453, 7.999], [5.883, 14.505, 4.714], [14.86, 12.485, 13.321], [2.064, 2.228, 5.807], [11.616, 8.117, 4.461], [8.321, 1.788, 2.016], [9.772, 10.364, 7.611], [11.727, 5.974, 11.433], [3.908, 5.857, 0.738], [13.56, 9.434, 13.205], [9.165, 14.049, 14.311]]}}, "run_times": ["melt and quench on a learned NEP in LAMMPS, and an anneal on PET-MAD-S 1.6, 6 runs (98 to 102 atoms): 696 to 871 s each on 4 vCPUs (Intel Xeon).", "r²SCAN+rVV10 relaxation in VASP, 6 runs (98 to 102 atoms): 811 to 1,657 s each on 16 vCPUs (AMD EPYC, Intel Xeon).", "r²SCAN response to a field in VASP, 3 runs (98 to 102 atoms): 1,653 to 4,015 s each on 16 vCPUs (AMD EPYC, Intel Xeon).", "r²SCAN+rVV10 force constants in VASP, 3 runs (98 to 102 atoms): 369 to 1,013 s each on 16 vCPUs (AMD EPYC, Intel Xeon).", "r²SCAN+rVV10 elastic constants in VASP, 6 runs (98 to 102 atoms): 819 to 1,626 s each on 16 vCPUs (AMD EPYC, Intel Xeon).", "HSE06 levels in VASP, 4 runs (98 to 102 atoms): 154 to 227 s each on 16 vCPUs (AMD EPYC, Intel Xeon).", "r²SCAN optical spectrum in VASP, 4 runs (98 to 102 atoms): 540 to 665 s each on 16 vCPUs (AMD EPYC, Intel Xeon).", "r²SCAN response to a field in VASP, with no result: 74 s on 16 vCPUs (AMD EPYC)."]}